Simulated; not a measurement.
{"step": "Al(CH3CH(CH2)CH3)2* → Al(CH3CH(CH2)CH3)* + CH3CH(CH2)CH3*", "abbreviations": {"CH3CH(CH2)CH3": "isobutyl, C4H9"}, "face": "θ-CuAl₂(101)", "about": "Part of a network of reactions for the thermal atomic layer deposition of CuAl2 on itself. The slab was cut from the crystal at rev-vdW-DF2's lattice (a = 6.044, c = 4.870 Å), and is 6.3 Å thick, with its lowest 42% of atoms held and Al and Cu outermost. In rev-vdW-DF2 its surface energy is 20% above that of the lowest face that was tried, (001), at chemical potentials midway between those of the film's equilibria with its two neighbouring solids. In rev-vdW-DF2's tests of this slab with Cl, CO and an adatom, a finer k-mesh than the energies' moved an energy of adsorption by up to 0.03 eV (2.5%), a wider cell (where the site was the same) by 0.01 eV (1.1%), and more held layers by 0.11 eV (10.4%), where the percentages are of those energies' mean size. By rev-vdW-DF2's static energies this ending would take up more Al even at the film's Al-poor limit, so a lone fragment here binds to a face that would probably be partly covered. The film is taken to be this form of the crystal, though it may grow in another, or be amorphous.", "method": "Plane-wave PAW DFT in our DFT code. rev-vdW-DF2 made the structures and vibrations, from starts that learned potentials proposed, and r²SCAN+rVV10, optB88-vdW and RPBE are single points on those structures. optB88-vdW is close kin to rev-vdW-DF2, so their agreement shows little, and RPBE has no dispersion, so it binds large fragments too weakly. A star marks what is adsorbed. Each fragment is alone in its cell on a clean face, where a film that grows is crowded and rough. Energies are electronic, with no zero-point energy unless they say so. The slab is Al48Cu24, with its lowest 30 atoms held, in a cell of 1.41 nm² by 25 Å, with a dipole correction. Its k-mesh is 2×2 shifted for structures and 3×3 shifted for energies, which are extrapolated from a Gaussian smearing of 0.2 eV. Each energy had a search for lower electronic states. rev-vdW-DF2's also tested for a magnet, and the other methods have spin only where it found one. Wavenumbers are with the slab held still, so by the reduced mass the stretch of a bond to one of its atoms is too low, by up to about half where that atom is much the lighter. Reactants and products are each at their lowest found, and apart, from runs that aren't among those timed here. Atoms count as bonded within 1.22 times the sum of their covalent radii plus 0.1 Å, and hollows of different stacking aren't told apart.", "search": "The learned potential PET-MAD began 18 scans and 40 guesses with the bonds half made, and refined the lowest, which it also tried at 24 other places. Another learned potential climbed from 32 copies of the lowest tops. DFT tried 5 of the lowest paths, and a lower one may exist. Moves between sites and conformers are taken to be faster than the step. One calculator jumped between all these structures, which is the likely cause of any warning on its trajectory's energy.", "known_errors": ["Against 15 barriers of small molecules on Ru, Rh, Ir and NiAl, derived from measurements (three are those of functionals that match molecular beams, one of them RPBE), the mean absolute error was 0.41 eV (46% of the mean size) in rev-vdW-DF2, 0.50 (55%) in r²SCAN+rVV10, 0.35 (39%) in optB88-vdW and 0.16 (18%) in RPBE. On average rev-vdW-DF2 put the 7 from the gas 0.56 eV (77%) too low, the 5 splittings on the surface 0.29 eV (31%) too low and the 3 recombinations 0.28 eV (22%) too high. In rev-vdW-DF2, 29 differences between them of over 0.2 eV (0.87 on average) were 58% off, and 86% had the right sign. So rev-vdW-DF2 missed our pass mark (0.2 eV and 25%, with differences under 50% off and 85% right in sign). RPBE met it. Trends between faces are barely tested. No measured case had a halogen, a precursor or a large ligand, or was on Mo or a silicide.", "In all 26 whole reactions that were checked against tabulated enthalpies (of metal halides, carbonyls and RuO₄), all four methods put the way from the gaseous precursor to the film too far uphill, by a mean 1.6 to 1.9 eV a molecule (47% to 57% of the mean size). Their spread doesn't show this error, and how it's shared among the steps is unknown.", "A random 162 steps were searched again on PET-MAD alone, about three times as hard and from another seed. In rev-vdW-DF2 its top was over 0.1 eV lower (about 14% of a typical barrier) in 24, and that much higher in 11. Only 10 of the lower ones were converged saddles that lead to the products, and those were at most 0.5 eV lower.", "As a test of the program alone, VASP made r²SCAN+rVV10 single points on the same structures for 1099 steps of smaller fragments without spin. Its barriers differed from our DFT code's by a mean 0.004 eV (0.6% of their mean size), and by at most 0.03."], "outcome": "The top is a saddle that was converged on DFT's forces, with a negative curvature along its mode. DFT relaxations from its two sides gave the structures before and after it. Those could stop at 0.05 eV/Å, so either may be a shelf and no true minimum.", "top_above_the_reactants_eV": {"rev-vdW-DF2": 0.51, "r²SCAN+rVV10": 0.35, "optB88-vdW": 0.59, "RPBE": 0.58, "range": "0.24 eV, 47% of their mean size (0.24 eV without RPBE)"}, "reaction_energy_eV": {"rev-vdW-DF2": -0.03, "r²SCAN+rVV10": -0.21, "optB88-vdW": 0.1, "RPBE": -0.27, "range": "0.37 eV, 243% of their mean size (0.31 eV without RPBE)", "signs": "differ"}, "rates": {"about": "By transition-state theory, at kT/h over the highest in free energy of the top and the two sides, with no tunnelling, diffusion or count of equivalent paths. Where two fragments meet, a constant is per site, and is to be multiplied by both coverages. The adsorbate's atoms vibrate harmonically on a rigid slab, with imaginary modes and those under 50 cm⁻¹ raised to that, which understates the entropy of what is loosely bound.", "°C": [200, 300, 400], "forward": {"rev-vdW-DF2_zero_point_change_to_the_top_eV": -0.02, "rev-vdW-DF2_prefactor_over_the_top_at_300_°C_per_s": "2.6e+12", "log10_rate_constant_per_s": {"rev-vdW-DF2": [7.2, 8.1, 8.8], "r²SCAN+rVV10": [8.9, 9.6, 10.0], "optB88-vdW": [6.4, 7.4, 8.2], "RPBE": [6.5, 7.5, 8.3], "range": [2.5, 2.2, 1.8], "range_without_RPBE": [2.5, 2.2, 1.8]}}, "backward": {"rev-vdW-DF2_zero_point_change_to_the_top_eV": -0.02, "rev-vdW-DF2_prefactor_over_the_top_at_300_°C_per_s": "2.0e+12", "log10_rate_constant_per_s": {"rev-vdW-DF2": [6.7, 7.7, 8.3], "r²SCAN+rVV10": [6.5, 7.5, 8.3], "optB88-vdW": [7.3, 8.2, 8.8], "RPBE": [3.5, 5.0, 6.1], "range": [3.8, 3.2, 2.7], "range_without_RPBE": [0.8, 0.7, 0.5]}}}, "in_rev-vdW-DF2": {"apart": {"Al(CH3CH(CH2)CH3)2*": "Al to 1 Al and 1 Cu", "Al(CH3CH(CH2)CH3)*": "Al to 5 Al and 1 Cu", "CH3CH(CH2)CH3*": "C to 1 Al"}, "along_the_path": {"before": {"eV_against_the_top_on_the_structures_mesh": -0.04, "parting_Al1–C2_Å": 2.23, "bonded": "Al to 2 Al and 1 Cu; C to 1 Al"}, "top": {"eV_against_the_top_on_the_structures_mesh": 0.0, "parting_Al1–C2_Å": 2.67, "bonded": "Al to 2 Al and 1 Cu; C to 1 Al"}, "after": {"eV_against_the_top_on_the_structures_mesh": -0.59, "parting_Al1–C2_Å": 5.01, "bonded": "Al to 5 Al and 1 Cu; C to 1 Al"}}, "at_the_top": {"bonds_to_the_slab_Å": {"Al1–Cu(s)": [2.27], "Al1–Al(s)": [2.81, 2.87], "C2–Al(s)": [2.06]}, "own_bonds_Å": {"C2–C5": 1.54, "C5–C7": 1.53, "C5–C11": 1.53, "Al1–C15": 1.97, "C15–C18": 1.54, "C18–C20": 1.53, "C18–C24": 1.53}, "bader_charge_e": 0.13, "bader_charges_e": {"Al1": 1.61, "C2": -0.7, "C5": 0.07, "C7": 0.01, "C11": 0.02, "C15": -0.69, "C18": 0.08, "C20": 0.02, "C24": 0.03}, "work_function_eV": {"clean": 4.6, "with_it": 4.01}, "d_band_centre_of_the_bonded_atoms_when_clean_eV": -3.3, "largest_move_of_a_slab_atom_Å": 0.16, "wavenumbers_cm-1": "55i 27 40 44 47 60 69 74 104 127 133 178 199 232 235 241 270 281 355 362 370 391 422 517 577 622 651 796 801 895 896 929 931 939 940 973 992 1041 1047 1134 1147 1154 1156 1179 1183 1286 1296 1298 1307 1343 1347 1354 1364 1366 1382 1424 1427 1435 1437 1446 1447 1447 1451 2752 2798 2812 2855 2908 2912 2915 2921 2925 2955 2973 2975 2984 2988 2996 2997 2999 3000", "structure_Å": "Al1 0.00 0.00 1.61; C2 2.49 -0.89 1.97; H3 3.35 -0.18 1.87; H4 1.85 -0.33 2.70; C5 2.94 -2.19 2.65; H6 3.64 -2.69 1.94; C7 1.77 -3.14 2.89; H8 1.21 -3.33 1.95; H9 1.07 -2.73 3.63; H10 2.12 -4.12 3.26; C11 3.71 -1.91 3.94; H12 3.06 -1.41 4.68; H13 4.58 -1.27 3.76; H14 4.06 -2.85 4.40; C15 -0.94 -0.52 3.26; H16 -1.02 -1.63 3.22; H17 -0.34 -0.29 4.16; C18 -2.34 0.11 3.37; H19 -2.83 0.06 2.37; C20 -2.26 1.58 3.78; H21 -1.65 2.17 3.07; H22 -1.81 1.68 4.78; H23 -3.26 2.04 3.81; C24 -3.23 -0.68 4.33; H25 -2.81 -0.68 5.35; H26 -4.24 -0.24 4.38; H27 -3.34 -1.73 4.00; Al(s) -0.59 -1.51 -0.76; Cu(s) 0.44 0.94 -0.40; Al(s) 2.07 -0.94 -0.05"}}, "run_times": ["a search for a fragment's poses with the learned potential PET-MAD (99 atoms): 763 s on 16 vCPUs (AMD EPYC).", "a search for a step's saddles with the learned potential PET-MAD (99 atoms): 1,591 s on 16 vCPUs (AMD EPYC).", "rev-vdW-DF2 search for a saddle and its ends in our DFT code, with the learned potential PET-MAD choosing the steps, 2 runs (99 atoms): 262 to 1,863 s each on 16 vCPUs (AMD EPYC).", "rev-vdW-DF2 relaxation of a slab in our DFT code (72 atoms): 53 s on 16 vCPUs (Intel Xeon).", "rev-vdW-DF2 single point on a slab in our DFT code, with a search for lower electronic states, 3 runs (72 to 99 atoms): 18 to 337 s each on 16 vCPUs (AMD EPYC, Intel Xeon).", "r²SCAN+rVV10 single point on a slab in our DFT code, with a search for lower electronic states, 2 runs (72 to 99 atoms): 298 to 322 s each on 16 vCPUs (Intel Xeon).", "optB88-vdW single point on a slab in our DFT code, with a search for lower electronic states, 2 runs (72 to 99 atoms): 32 to 116 s each on 16 vCPUs (Intel Xeon).", "RPBE single point on a slab in our DFT code, with a search for lower electronic states, 2 runs (72 to 99 atoms): 27 to 30 s each on 16 vCPUs (AMD EPYC).", "searches for saddles and their ends with a learned potential, and not DFT (99 atoms): 30 s on one shared H100.", "rev-vdW-DF2 force constants of an adsorbate by finite differences in our DFT code, 5 runs (99 atoms): 473 to 880 s each on 16 vCPUs (AMD EPYC, Intel Xeon)."]}